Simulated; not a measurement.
{"formula": "Ag5Te6", "space_group": "C2/m", "property": "relaxed structure and formation energy", "method": {"name": "r²SCAN+rVV10", "program": "dft"}, "notes": ["The values with spin–orbit coupling rest on a further run, with no atom moved. All the others leave it out.", "The hull is built from a list of measured and predicted phases of these elements, in the same method. Most of those were relaxed by a learned potential and then loosely by DFT, which in a few left the potential's cell as it was.", "In our tests the cohesive energies of 22 transition metals missed by 0.4 eV per atom on average, and a compound carries its elements' errors in proportion.", "The states at the Fermi level are averaged over about 0.1 eV.", "A label such as Ag1 counts that element's sites, in the structure's order.", "The formation energy is relative to fcc Ag and trigonal Te.", "Our list of phases has no other structure of this formula, so none was compared."], "structure": {"cell": {"a": 6.957, "b": 12.282, "c": 7.117, "beta": 110.64}, "sites": [["Ag", "2a", 0, 0, 0], ["Ag", "4g", 0, 0.3256, 0], ["Ag", "4h", 0, 0.1619, 0.5], ["Te", "4i", 0.2526, 0, 0.7737], ["Te", "8j", 0.2459, 0.1676, 0.261]], "relaxed_in": "r²SCAN+rVV10", "before_relaxation": {"source": "a calculated one from the Alexandria database", "space_group": "C2/m", "cell": {"a": 7.071, "b": 12.291, "c": 7.396, "beta": 110.52}, "sites": [["Ag", "2a", 0, 0, 0], ["Ag", "4g", 0, 0.3255, 0], ["Ag", "4h", 0, 0.1612, 0.5], ["Te", "4i", 0.2528, 0, 0.7883], ["Te", "8j", 0.2329, 0.1703, 0.263]]}}, "values": {"formation_energy_eV_per_atom": 0.038, "energy_above_hull_meV_per_atom": 93, "cohesive_energy_eV_per_atom": 2.77, "band_gap_eV": 0.0, "states_at_fermi_level_per_eV_per_atom": 0.56, "unenhanced_sommerfeld_coefficient_mJ_per_K2_per_mol_of_atoms": 1.33, "density_g_per_cm3": 7.62, "volume_Å3_per_atom": 25.87, "magnetic_order": "none", "formation_energy_with_spin_orbit_eV_per_atom": 0.031, "band_gap_with_spin_orbit_eV": 0.0, "states_at_fermi_level_with_spin_orbit_per_eV_per_atom": 0.53, "dimensions_of_bonding": 3, "is_polar": false, "nearest_neighbours_Å": {"Ag–Te": 2.77}, "neighbours": {"Ag1": "6 Te (2 at 2.77 and 4 at 2.89 Å) [AgTe₆ octahedron]", "Ag2": "6 Te (2 at 2.81, 2 at 2.86 and 2 at 2.98 Å) [AgTe₆ octahedron, angles 83 to 94°]", "Ag3": "6 Te (2 at 2.81, 2 at 2.88 and 2 at 2.90 Å) [AgTe₆ octahedron, angles 87 to 94°]", "Te1": "5 Ag (1 at 2.77, 2 at 2.86 and 2 at 2.90 Å)", "Te2": "5 Ag at 2.81 to 2.98 Å"}, "shortest_distances_of_other_pairs_Å": {"Ag–Ag": 3.94}, "lowest_mixture_of_other_formulas": [{"formula": "Ag2Te", "space_group": "P2_1/c", "share_of_atoms": 0.682, "formation_energy_eV_per_atom": -0.081, "structure_is_from": "the Materials Project"}, {"formula": "Te", "share_of_atoms": 0.318}], "energy_above_that_mixture_meV_per_atom": 93}, "notes_on_the_results": {"notes": ["DFT reaches this structure both by itself and after a learned potential has taken the relaxation's first steps. No distortion of lower symmetry was looked for, except any that an order of spins or orbitals brings, so the crystal may be unstable against one.", "Through their 6 Te, Ag1 and Ag2 each share edges with 10 Ag, and corners with 4 Ag (Ag–Te–Ag 173 to 179°). Through its 6 Te, Ag3 shares edges with 9 Ag, and corners with 6 Ag (Ag–Te–Ag 173 to 179°).", "No lower state came from starting with parallel spins."], "on_the_method": {"known_error": "On compounds with a large volume per atom in our tests, it missed measured formation enthalpies by 0.06 eV per atom and volumes by 1.7% on average. Its competing phases and elements may have used any of our builds. Put on one zero, their energies agreed within 0.13 meV per atom in nine of ten, but about one magnetic run in fifty ended in another state."}}, "run_times": {"relaxation_and_ground_state": ["The learned potential PET-MAD, first guess at the structure, which DFT may not use (11 atoms): 13 s on 4 vCPUs (AMD EPYC).", "r²SCAN+rVV10 single point, 2 runs (11 atoms, spin-polarised): 27 s (30 k-points) and 34 s (36 k-points) on 4 vCPUs (Intel Xeon).", "r²SCAN+rVV10 single point, 4 runs (11 atoms): from 7 s (288 k-points) to 17 s (5×5×5 k-mesh, spin-polarised, light settings) on 16 vCPUs, summing to 48 s.", "r²SCAN+rVV10 relaxation, 3 runs (11 atoms): from 13 s (120 k-points, 10 steps) to 50 s (160 k-points, 7 steps) on 16 vCPUs, summing to 81 s.", "r²SCAN+rVV10 single point with band energies (11 atoms, 180 k-points, bands at 222 k-points): 24 s on 16 vCPUs (Intel Xeon).", "r²SCAN+rVV10 single point with density of states (11 atoms, 80 k-points, 640-point k-mesh for the density of states): 20 s on 16 vCPUs (Intel Xeon).", "r²SCAN+rVV10+SOC single point with density of states (11 atoms, 80 k-points, 640-point k-mesh for the density of states): 66 s on 16 vCPUs (Intel Xeon).", "Together these used 69 vCPU-minutes."]}}